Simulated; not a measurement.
{"formula": "Tl4SrMn3F12", "space_group": "Im-3m", "property": "a calculation that gave no result", "of": {"calculation": "a slab", "settings": {"faces": 3, "most_electrons": 3000, "hybrid_electrons": 1650, "states": true, "thickness": 12, "hybrid": true}, "face": "(3 1 0)", "cut": "3 of 3"}, "method": {"name": "a slab, for the crystal as relaxed in r²SCAN+U (U = 1.7 eV on Mn)", "program": "dft"}, "notes": ["The remaining notes are on the crystal's structure and ground state.", "In our tests on five chlorides and bromides, the gap in r²SCAN with a U was up to 1.5 eV too narrow. We have tested no fluoride, whose gap may be several eV too narrow.", "With spin–orbit coupling a gap in r²SCAN+U is usually too narrow, so it needn't be nearer the real one than the gap without.", "r²SCAN+U can choose the wrong magnetic order, or give one to a crystal that really has none."], "caution": "The crystal's structure or ground state is in some doubt; see the notes after the results.", "structure": {"cell": {"a": 8.719}, "sites": [["Tl", "8c", 0.25, 0.25, 0.25], ["Sr", "2a", 0, 0, 0], ["Mn", "6b", 0, 0.5, 0.5], ["F", "12d", 0.25, 0, 0.5], ["F", "12e", 0.2666, 0, 0]], "relaxed_in": "r²SCAN+U (U = 1.7 eV on Mn)", "starting_structure": "a calculated one from the Alexandria database"}, "ground_state": {"method": "r²SCAN+U", "program": "dft", "energy_above_hull_meV_per_atom": 44, "magnetic_order": "antiferromagnetic"}, "notes_on_the_results": {"notes": ["The slab of (3 1 0) gave no values. A run needed more time or memory than it was given.", "The remaining notes are on the crystal's structure and ground state.", "The ground state's band edges weren't searched for again with spin–orbit coupling, so its gap with that may be too wide."]}, "run_times": {"this_calculation": ["The learned potential PET-OMat, first guess at the structure, which DFT may not use (40 atoms): 11 s on 4 vCPUs (AMD EPYC).", "The learned potential PET-OMat, screening and relaxations of candidate slabs, 5 runs: from 9 s (at most 96 atoms) to 6.5 min (at most 200 atoms, 6 faces) on 16 vCPUs, summing to 17 min.", "r²SCAN+U single point, 7 runs (spin-polarised, cell with vacuum): from 2.1 min (80 atoms, 4 k-points) to 8.2 min (80 atoms, 9 k-points) on 16 vCPUs, summing to 33 min.", "r²SCAN+U single point, 3 runs (40 atoms, spin-polarised): from 48 s (3×3×3 k-mesh) to 2.2 min (27 k-points) on 4 vCPUs, summing to 4.3 min.", "r²SCAN+U single point, 10 runs (spin-polarised, cell with vacuum): from 5.5 min (120 atoms, 6 k-points) to 94 min (240 atoms, 3 k-points) on 32 vCPUs, summing to 4.5 h.", "r²SCAN+U relaxation in a fixed cell, 3 runs (80 atoms, 4 k-points, spin-polarised, cell with vacuum): from 17 min (6 steps) to 32 min (11 steps) on 16 vCPUs, summing to 76 min.", "r²SCAN+U relaxation in a fixed cell, 5 runs (spin-polarised, cell with vacuum): from 8.8 min (120 atoms, 4 k-points, 5 steps) to 2.6 h (240 atoms, 2 k-points, 14 steps) on 32 vCPUs, summing to 5.0 h.", "r²SCAN+U single point with band energies, 3 runs (120 atoms, spin-polarised, cell with vacuum): from 18 min to 23 min (both of those: 9 k-points, bands at 20 k-points) on 32 vCPUs (AMD EPYC), summing to 59 min.", "r²SCAN+U single point with band energies (40 atoms, 3×3×3 k-mesh, bands at 1 k-point, spin-polarised): 24 s on 16 vCPUs (AMD EPYC).", "HSE06 single point (40 atoms, 2×2×2 k-mesh, spin-polarised): 6.1 min on 16 vCPUs (AMD EPYC).", "HSE06 single point, 2 runs (80 atoms, spin-polarised, cell with vacuum): 32 min (2 k-points) and 44 min (4 k-points) on 32 vCPUs.", "HSE06 single point, unfinished (80 atoms, 4 k-points, spin-polarised, cell with vacuum): 14 h on 32 vCPUs (AMD EPYC).", "r²SCAN+U single point, out of memory, 2 runs (240 atoms, 14 k-points, spin-polarised, cell with vacuum): 23 to 48 s each on 32 vCPUs.", "r²SCAN+U single point with band energies, out of memory (240 atoms, 3 k-points, bands at 10 k-points, spin-polarised, cell with vacuum): 27 min on 32 vCPUs (Intel Xeon).", "HSE06 single point, out of memory (160 atoms, 2 k-points, spin-polarised, cell with vacuum): 36 s on 16 vCPUs (AMD EPYC).", "Together these used 884 vCPU-hours."]}}